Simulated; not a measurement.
{"material": "Ce(111) on Mo-ended Mo₃Si(001) (A15 structure)", "family": "metal films on ceramics with which they would react", "design": {"metal": "Ce(111)", "substrate": "Mo3Si(001):Mo"}, "method": "The DFT code. r²SCAN+rVV10 with PAW at 450 eV, with spin where the film is Fe, Co, Ni or Cr. A film of four planes (six for Ga, Sb and Bi) is strained to share a cell with the ceramic's slab, usually of up to 140 atoms. PET-MAD picks the best of 16 placings, and DFT relaxes the ceramic's upper half and the film's two nearest planes, with the rest of the film rigid. Barriers use the bulk's HSE06 band edges. Each material's crystal, surface energy and band edges were calculated once beforehand, and aren't among a design's timed runs.", "check_against_measurements": {"summary": "This method failed its check. On 45 pairs that would react, changes in the work of adhesion were 1.3 J/m² from those of liquid drops, mostly read at second hand, where 0.45 was allowed and predicting none gives 0.94. Under half of the large changes had the right sign. The drops' works were divided by 0.78, for temperature. A real drop lies on the products of its reaction, while this film lies on the unreacted crystal. The angle was not scored, and the height and any barrier are unchecked.", "properties": {}}, "no_result": "A structure did not settle.", "run_times": ["search of a film's placings with PET-MAD (128 atoms): 94 s on 16 vCPUs (AMD EPYC).", "r²SCAN+rVV10 relaxation of a slab, 8 runs (48 to 128 atoms): 2,569 to 8,636 s each on 16 vCPUs (Intel Xeon).", "r²SCAN+rVV10 relaxation of a slab (80 atoms): 87 s on 16 vCPUs (Intel Xeon)."]}